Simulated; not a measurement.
{"subject": "InAs with Ga on 6.25% of the In sites (1.1×10²¹ cm⁻³)", "series": ["Dopants on 6.25% of the In sites of InAs (1.1×10²¹ cm⁻³)", "Ga on In in InAs"], "host": {"name": "InAs", "space_group": "F-43m", "conventional_vectors_ang": {"a": [6.082, 0.0, 0.0], "b": [0.0, 6.082, 0.0], "c": [0.0, 0.0, 6.082]}, "about": "Its lattice was relaxed beforehand in our DFT code, with r²SCAN+rVV10.", "conduction_edge_at": "Γ", "valence_edge_at": "Γ"}, "cell": {"about": "One neutral dopant in a periodic cell with the undoped lattice, so the dopants form an ordered array, all of them substitutional, with no pairs, clusters or compensating defects. It doesn't show whether so much can be dissolved, or how much of it would be active in a real sample. In particular, one neutral dopant can't form a negative DX centre by taking another's electron.", "formula": "In15As16Ga", "nearest_dopants_apart_ang": 10.5, "vectors_ang": [[-6.082, 6.082, 6.082], [6.082, -6.082, 6.082], [6.082, 6.082, -6.082]]}, "structure": {"method": "r²SCAN in VASP 6.6.1 (our patched build), on a k-mesh of 3×3×3, through Γ, with our own optimiser. PBEsol first relaxed 6 starts with no symmetry in a cell of 64 atoms: the dopant on its site, with its neighbours moved out or in, with a bond broken in either of two ways, and shaken. r²SCAN then relaxed the lowest few there, each with the symmetry that it nearly had, and the best once more with no symmetry and a bond stretched. The lowest, and up to three others that might be lower at this concentration, were then relaxed in this cell. A form with less symmetry is taken only if it's lower by about 0.03 eV. In r²SCAN, a dopant whose valence differs from the replaced atom's began with a moment, and unless one is given lost it, or was lower without it. A hybrid's own relaxation, which wasn't run, might trap a carrier that this leaves free.", "site": "In site, beside 4 As", "point_group": "-43m", "keeps_the_site's_symmetry": true, "dopant's_move_ang": 0.0, "bonds_ang": ["As 2.492", "As 2.492", "As 2.492", "As 2.492"], "the_replaced_atom's_bonds_ang": ["As 2.634", "As 2.634", "As 2.634", "As 2.634"], "atoms_near_the_dopant_ang": ["Ga 0.000 0.000 0.000", "As 1.439 -1.439 -1.439", "As -1.439 1.439 -1.439", "As -1.439 -1.439 1.439", "As 1.439 1.439 1.439"]}, "lattice_strain": {"method": "r²SCAN in VASP 6.6.1 (our patched build): the doped cell's stress, less the undoped cell's and corrected for the plane waves' cutoff and the forces left on its atoms, over the host's stiffness. This is the strain that would free the cell, to first order, averaged over the dopant's orientations. It includes the free carriers' own effect. The bands below are at the undoped lattice, and the gap's further change is the undoped host's under this strain, in r²SCAN.", "known_error": "Against measured lattices, for 17 dopants in Si, Ge, diamond, GaAs, GaSb and two oxides, the median error in the strain over the dopants' density was 0.25 Å³, or 9%, with every sign right, which passed our check. In those oxides, Nb's in SrTiO₃ was 1% too large, and Sn's in In₂O₃ 37% too small. It has no layered host.", "mean_linear_strain_percent": -0.441, "linear_strain_over_the_dopants'_density_ang3": -3.97, "gap's_further_change_eV": 0.073}, "bands": {"method": "Each method is a self-consistent run in VASP 6.6.1 (our patched build) on the structure above, with a Gaussian smearing of 0.08 eV and no spin–orbit coupling. Our own script unfolds its orbitals by projecting them on the host's Bloch states. A doped cell's band edge is where most of the weight of the host's edge state has gone, so the dopant's own states may lie in the gap beyond it. Where the dopant splits degenerate states, an edge or valley is the mean of those that fold onto one k-point of the cell. Changes are from the same cell with no dopant, and an edge's own shift is against the mean potential at the cores of the host's atoms beyond the dopant's neighbours. A share on an atom is that of the weight within all the atoms' spheres. Carriers count as free where over half of their orbital (or 35%, if that gives a whole number of them) lies on the host's few states nearest the edge, or nearly all on its nearest dozen, and the edge itself holds some. Two filled orbitals that share one such state evenly count as one. The plane waves reach 430 eV, with the PAW files As_GW, Ga_d_GW and In_d_GW. The array folds host states near the conduction edge onto each other, and the dopant's self-consistent potential mixes them. The scattering potential is the root-mean-square matrix element between those that first become nearly level, about 1.19 eV from the edge and 1.03 Å⁻¹ apart, times the cell's volume. Where a second band is nearly level at the same wavevector, the mean includes the element with it too, which may be zero by symmetry. In the Born approximation the rate of scattering between them goes as its square. It isn't a mobility, and says nothing of scattering between other states. It's left out where the dopant mixes them strongly with further levels.", "known_error": "For 11 isovalent dopants in tetrahedral hosts and In₂O₃, HSE06's change of gap, with the lattice free, always had the measured sign, and a median error of 0.02 eV, or 18% (15 to 34% in the meta-GGAs). It missed our check on the differences between one host's dopants. In our tests on F in ZnO and Al in Si, a cutoff of 620 eV with finer grids moved the meta-GGAs' change of gap, Fermi level and mass by at most 1%. For Al in 54 atoms of Si, a finer k-mesh moved HSE06's by 3%, 1% and under 1%. The array's shape matters. For 147 dopants in two shapes of cell, scaled to one concentration, r²SCAN's change of gap differed by a median of 0.012 eV (28% of it), and for one in ten by over 0.04 eV, or more than its own size. ", "HSE06, a screened hybrid": {"k_mesh": "2×2×2, shifted off Γ", "spin": "It was run without spin.", "outcome": "It gives no free carriers.", "undoped_gap_eV": 0.382, "gap_change_eV": -0.046, "conduction_edge": {"shift_eV": -0.06, "weight_kept_percent": 99, "on_the_dopant_percent": 3.7}, "valence_edge": {"shift_eV": -0.014, "weight_kept_percent": 99, "on_the_dopant_percent": 1.1}, "gap_between_the_cell's_filled_and_empty_bands_at_the_k_points_run_eV": 0.335, "conduction_band_at_the_level_that_one_electron_for_each_dopant_would_reach": {"slope_over_the_undoped_band's": 1.0, "at_each_pair_of_k_points": [1.0, 1.0, 1.0, 1.0], "with_only_the_seven_nearest_put_down_to_the_array": 1.0, "with_the_array's_own_slowing": 0.99, "weight_kept_percent": 98, "on_the_dopant_percent": 4.1, "mostly_in_its_shell": "s", "on_the_replaced_atom_when_undoped_percent": 3.3}, "scattering_potential_for_electrons_eV_ang3": 29.0}, "r²SCAN, a meta-GGA": {"k_mesh": "6×6×6, shifted off Γ", "spin": "It was run without spin.", "outcome": "It gives no free carriers.", "gap_change_eV": -0.048, "conduction_edge": {"shift_eV": -0.062, "weight_kept_percent": 99, "on_the_dopant_percent": 3.6}, "valence_edge": {"shift_eV": -0.014, "weight_kept_percent": 99, "on_the_dopant_percent": 1.1}, "conduction_band_at_the_level_that_one_electron_for_each_dopant_would_reach": {"slope_over_the_undoped_band's": 1.0, "at_each_pair_of_k_points": [1.0, 1.0, 1.0, 1.0], "with_only_the_seven_nearest_put_down_to_the_array": 0.99, "with_the_array's_own_slowing": 0.99, "weight_kept_percent": 98, "on_the_dopant_percent": 4.1, "mostly_in_its_shell": "s", "on_the_replaced_atom_when_undoped_percent": 3.4}, "scattering_potential_for_electrons_eV_ang3": 30.0}, "TASK, a meta-GGA made for band gaps": {"k_mesh": "6×6×6, shifted off Γ", "spin": "It was run without spin.", "outcome": "It gives no free carriers.", "gap_change_eV": -0.054, "conduction_edge": {"shift_eV": -0.068, "weight_kept_percent": 99, "on_the_dopant_percent": 4.6}, "valence_edge": {"shift_eV": -0.014, "weight_kept_percent": 99, "on_the_dopant_percent": 1.1}, "conduction_band_at_the_level_that_one_electron_for_each_dopant_would_reach": {"slope_over_the_undoped_band's": 1.0, "at_each_pair_of_k_points": [1.0, 1.0, 1.0, 1.0], "with_only_the_seven_nearest_put_down_to_the_array": 1.0, "with_the_array's_own_slowing": 0.99, "weight_kept_percent": 98, "on_the_dopant_percent": 4.7, "mostly_in_its_shell": "s", "on_the_replaced_atom_when_undoped_percent": 3.2}, "scattering_potential_for_electrons_eV_ang3": 25.0}, "LAK, a meta-GGA made for gaps and bonding": {"k_mesh": "6×6×6, shifted off Γ", "spin": "It was run without spin.", "outcome": "It gives no free carriers.", "gap_change_eV": -0.057, "conduction_edge": {"shift_eV": -0.067, "weight_kept_percent": 99, "on_the_dopant_percent": 3.9}, "valence_edge": {"shift_eV": -0.01, "weight_kept_percent": 99, "on_the_dopant_percent": 1.1}, "gap_between_the_cell's_filled_and_empty_bands_at_the_k_points_run_eV": 0.537, "conduction_band_at_the_level_that_one_electron_for_each_dopant_would_reach": {"slope_over_the_undoped_band's": 1.0, "at_each_pair_of_k_points": [1.01, 1.0, 1.0, 1.0], "with_only_the_seven_nearest_put_down_to_the_array": 1.0, "with_the_array's_own_slowing": 0.99, "weight_kept_percent": 97, "on_the_dopant_percent": 4.5, "mostly_in_its_shell": "s", "on_the_replaced_atom_when_undoped_percent": 3.4}, "scattering_potential_for_electrons_eV_ang3": 33.0}}, "run_times": ["PBEsol relaxation of a doped cell in VASP, 6 runs (64 atoms): 160 to 292 s each on 16 vCPUs (AMD EPYC, Intel Xeon).", "r²SCAN relaxation of a doped cell in VASP, 2 runs (64 atoms): 509 to 3,205 s each on 32 vCPUs (AMD EPYC, Intel Xeon).", "r²SCAN relaxation of a doped cell in VASP (32 atoms): 362 s on 16 vCPUs (AMD EPYC).", "r²SCAN stress of the doped cell in VASP (32 atoms): 723 s on 16 vCPUs (AMD EPYC).", "r²SCAN stress of the undoped cell in VASP (32 atoms): 1,135 s on 16 vCPUs (AMD EPYC).", "r²SCAN bands of the doped cell in VASP (32 atoms): 550 s on 32 vCPUs (AMD EPYC).", "r²SCAN bands of the undoped cell in VASP (32 atoms): 1,056 s on 32 vCPUs (AMD EPYC).", "TASK bands of the doped cell in VASP (32 atoms): 761 s on 32 vCPUs (Intel Xeon).", "TASK bands of the undoped cell in VASP (32 atoms): 592 s on 32 vCPUs (AMD EPYC).", "LAK bands of the doped cell in VASP (32 atoms): 749 s on 32 vCPUs (AMD EPYC).", "LAK bands of the undoped cell in VASP (32 atoms): 694 s on 32 vCPUs (AMD EPYC).", "HSE06 bands of the doped cell in VASP (32 atoms): 2,057 s on 32 vCPUs (AMD EPYC).", "HSE06 bands of the undoped cell in VASP (32 atoms): 1,952 s on 32 vCPUs (AMD EPYC)."]}